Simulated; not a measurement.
{"guest": "H", "face": "Cu(111)", "about": "H on the face and between the atoms under it. That bears on whether it gathers at the face of a growing film of Cu, or is buried in it.", "coverage": "5 H atoms in the cell, or 9.9 on each nm². One goes under the face while the others stay on their sites.", "method": "Plane-wave PAW DFT in VASP 6.6.1, with its usual datasets at 450 eV. rev-vdW-DF2 made the structures, from the proposals of the learned potential PET-MAD. RPBE, BEEF-vdW and r²SCAN+rVV10 are single points on those, with all lengths scaled to each one's own lattice. The face is an ideal one, in a small cell with no other defect, and energies are electronic unless they say otherwise. The slab is Cu54, 10.4 Å thick with its lowest 18 atoms held, in a cell of 0.51 nm² by 23.9 Å. Its k-mesh is 3×3 for structures and 7×7 for energies, which are extrapolated from a Gaussian smearing of 0.2 eV, and have a dipole correction. The slab's runs have no spin, and each state was tested for a magnet from one start in rev-vdW-DF2. Against rev-vdW-DF2's, lengths are +2.0% in RPBE, +1.6% in BEEF-vdW, -1.0% in r²SCAN+rVV10. A depth is measured from the surface that a ball of radius 4 Å traces as it rolls over the film's nuclei. An atom is on the face where that is negative, shallow down to 2.15 Å, and deep from there to 4.3 Å.", "search": "PET-MAD relaxed 64 layers on the lone atom's sites, and DFT 3 of them. The layer is the lowest whose atoms all stay apart and on the face. The atom that goes under is PET-MAD's most weakly bound, among those whose removal moves no other by over 0.9 Å, if there are any. PET-MAD relaxed 390 starts of that atom, on the face and under it, and found 30 minima that leave the other atoms on their sites. DFT relaxed the lowest few of each zone, and also started in up to three shallow holes where PET-MAD has no minimum. A zone's state is the lowest that ended there. Any structure in which whole planes of the film had slid was set aside, even if lower, since these values are for the unfaulted film. PET-MAD then tried 96 bands between near minima, and 48 pushes of the atom. A top is the highest saddle that DFT converged on the lowest route that was found between two states, and was followed down on both sides. A route may begin at any site on the face whose depth is less than −0.8 Å, since moves along the face are taken to be easier. A lower state or route may exist, and a hop this near the face needn't have the bulk's barrier.", "known_errors": ["Our check against measurements, mostly quoted ones, had only lone atoms in pure metals, with no halogen and only two on a lattice site. It added the interstitials' zero-point energies. For the deepest H's energy against the enthalpy of solution in the bulk, in 14 cases (H), rev-vdW-DF2 was off by a mean 0.11 eV (24% of their mean size), and by 21% in the changes between them, which met our mark. The first figure is 42% in RPBE, 52% in BEEF-vdW and 23% in r²SCAN+rVV10. For the face's state against the deepest, beside the enthalpy of segregation, in 15 cases (C, S, Si and H), rev-vdW-DF2 was off by a mean 0.29 eV (23% of their mean size), and by 56% in the changes between them, which missed our mark. The first figure is 25% in RPBE, 25% in BEEF-vdW and 30% in r²SCAN+rVV10. Those on a lattice site were off by 0.70 eV (50%) and 0.75 eV (79%), against measurements that we had marked beforehand as weak.", "For the barriers against measured ones, most of which are of diffusion in the bulk and were set beside the inner hop's, in 15 cases (C, H, N and O), rev-vdW-DF2 was off by a mean 0.24 eV (18% of their mean size), and by 34% in the changes between them, which missed our mark. The first figure is 17% in RPBE, 19% in BEEF-vdW and 19% in r²SCAN+rVV10.", "In random samples, the differences between a case's states and tops moved by a mean 0.01 eV (1% of their mean size) and at most 0.10 eV, in 174 cases, with two more k-points each way in rev-vdW-DF2. Lone atoms' formation energies then moved by a mean 0.01 eV (1% of their mean size) and at most 0.14 eV, in 171 cases. The Bader charges' grid wasn't tested.", "Our DFT code, a second code with its own datasets, differed on the energies between states and tops by a mean 0.02 eV (1% of their mean size) and at most 0.14 eV, in 122 cases, and in r²SCAN+rVV10 by a mean 0.02 eV (1% of their mean size) and at most 0.15 eV, in 122 cases. It didn't repeat the formation energies.", "On lattice sites, a larger slab moved those differences in rev-vdW-DF2 by a mean 0.11 eV (13% of their mean size) and at most 0.53 eV, in 18 cases, and the formation energies by a mean 0.09 eV (5% of their mean size) and at most 0.59 eV, in 20 cases.", "Between the atoms, a larger slab moved those differences in rev-vdW-DF2 by a mean 0.08 eV (4% of their mean size) and at most 0.37 eV, in 9 cases, and the formation energies by a mean 0.05 eV (4% of their mean size) and at most 0.20 eV, in 9 cases.", "With three times the starts, on the same potential, 1 of 119 states and 1 of 15 tops were new or over 0.05 eV lower."], "states": {"on the face": {"mean_formation_energy_eV": {"from": "½ H2, in the gas", "rev-vdW-DF2": -0.2, "RPBE": -0.06, "BEEF-vdW": 0.0, "r²SCAN+rVV10": -0.33, "range": "0.33 eV, 224% of their mean size", "signs": "too near zero to tell"}, "in_rev-vdW-DF2": {"depth_Å": -1.22, "height_over_the_clean_face's_outermost_atoms_Å": 1.01, "nearest_neighbours_Å": {"Cu": [1.74, 1.74, 1.75]}, "nearest_other_guest_Å": 3.88, "bader_charge_e": -0.24, "largest_move_of_a_film_atom_Å": 0.11, "strain_energy_of_the_film_without_its_guests_on_the_structures_mesh_eV": 0.11, "wavenumbers_cm-1": "767 777 1076", "it_and_its_neighbours_Å": "H 0.00 0.00 1.01; Cu 1.25 -0.72 0.02; Cu -1.25 -0.72 0.02; Cu 0.00 1.44 0.02; H -1.34 -3.64 1.00; H 1.34 -3.64 1.00; H -3.82 -2.21 0.99; H -3.82 0.66 1.00"}}, "shallow": {"energy_over_that_on_the_face_eV": {"rev-vdW-DF2": 0.58, "RPBE": 0.54, "BEEF-vdW": 0.55, "r²SCAN+rVV10": 0.66, "range": "0.12 eV, 21% of their mean size", "signs": "agree"}, "in_rev-vdW-DF2": {"depth_Å": 0.78, "height_over_the_clean_face's_outermost_atoms_Å": -0.97, "nearest_neighbours_Å": {"Cu": [1.83, 1.85, 1.87, 1.87, 1.87, 1.87]}, "nearest_other_guest_Å": 2.52, "bader_charge_e": -0.23, "largest_move_of_a_film_atom_Å": 0.16, "strain_energy_of_the_film_without_its_guests_on_the_structures_mesh_eV": 0.27, "wavenumbers_cm-1": "637 652 784", "it_and_its_neighbours_Å": "H 0.00 0.00 -0.97; Cu 1.29 -0.74 -2.05; Cu -1.36 0.78 0.00; Cu -1.33 -0.75 -2.05; Cu -0.01 1.53 -2.05; Cu 0.00 -1.49 0.16; Cu 1.29 0.75 0.16; H 3.76 -2.17 1.06; H -1.25 -2.16 1.03; H 1.28 -0.74 1.07; H 1.25 2.17 1.03"}}, "deep": {"energy_over_that_on_the_face_eV": {"rev-vdW-DF2": 0.61, "RPBE": 0.58, "BEEF-vdW": 0.58, "r²SCAN+rVV10": 0.7, "range": "0.12 eV, 19% of their mean size", "signs": "agree"}, "in_rev-vdW-DF2": {"depth_Å": 3.02, "height_over_the_clean_face's_outermost_atoms_Å": -3.02, "nearest_neighbours_Å": {"Cu": [1.8, 1.83, 1.83, 1.87, 1.87, 1.91]}, "nearest_other_guest_Å": 4.31, "bader_charge_e": -0.22, "largest_move_of_a_film_atom_Å": 0.16, "strain_energy_of_the_film_without_its_guests_on_the_structures_mesh_eV": 0.22, "wavenumbers_cm-1": "653 665 715", "it_and_its_neighbours_Å": "H 0.00 0.00 -3.02; Cu -1.28 0.74 -1.99; Cu 1.33 0.73 -1.99; Cu 0.04 -1.52 -1.99; Cu -1.28 -0.77 -4.15; Cu 0.03 1.49 -4.15; Cu 1.32 -0.76 -4.17; H 1.25 -0.72 1.04; H -3.75 -0.69 1.02; H -1.25 0.72 1.06; H -1.28 3.60 1.02"}}}, "barriers": {"rates": "By transition-state theory for one atom, at kT/h over the highest in free energy of the top and the two states, with no tunnelling or count of equivalent paths. Only that atom vibrates, harmonically and as in rev-vdW-DF2, with modes under 50 cm⁻¹ raised to that. At a top it has the two modes across its own motion.", "°C": [200, 300, 400], "from the face to the shallow state": {"route": "PET-MAD's route has 4 saddles, of which DFT tried the highest 3. DFT tried the tops of 3 routes.", "inward": {"barrier_eV": {"rev-vdW-DF2": 0.79, "RPBE": 0.73, "BEEF-vdW": 0.73, "r²SCAN+rVV10": 0.89, "range": "0.16 eV, 20% of their mean size"}, "rev-vdW-DF2_zero_point_change_to_the_top_eV": 0.02, "rev-vdW-DF2_prefactor_at_300_°C_per_s": "8.7e+12", "log10_rate_constant_per_s": {"rev-vdW-DF2": [4.3, 5.8, 6.9], "RPBE": [4.9, 6.3, 7.3], "BEEF-vdW": [4.9, 6.3, 7.3], "r²SCAN+rVV10": [3.2, 4.9, 6.1], "range": [1.7, 1.4, 1.2]}}, "outward": {"barrier_eV": {"rev-vdW-DF2": 0.21, "RPBE": 0.19, "BEEF-vdW": 0.18, "r²SCAN+rVV10": 0.23, "range": "0.05 eV, 25% of their mean size"}, "rev-vdW-DF2_zero_point_change_to_the_top_eV": 0.06, "rev-vdW-DF2_prefactor_at_300_°C_per_s": "7.0e+12", "log10_rate_constant_per_s": {"rev-vdW-DF2": [10.0, 10.5, 10.8], "RPBE": [10.2, 10.7, 11.0], "BEEF-vdW": [10.3, 10.8, 11.1], "r²SCAN+rVV10": [9.8, 10.3, 10.7], "range": [0.5, 0.5, 0.4]}}, "top_in_rev-vdW-DF2": {"depth_Å": -0.13, "height_over_the_clean_face's_outermost_atoms_Å": -0.07, "nearest_neighbours_Å": {"Cu": [1.56, 1.59, 1.66]}, "nearest_other_guest_Å": 2.14, "bader_charge_e": -0.24, "largest_move_of_a_film_atom_Å": 0.29, "strain_energy_of_the_film_without_its_guests_on_the_structures_mesh_eV": 0.4, "wavenumbers_cm-1": "1215 1776", "it_and_its_neighbours_Å": "H 0.00 0.00 -0.07; Cu -0.10 -1.56 -0.03; Cu 1.24 0.95 0.26; Cu -1.38 0.90 0.15; H 2.56 1.61 1.07; H -2.63 0.16 1.03; H -0.21 1.78 1.11; H 3.67 -2.05 1.01"}, "minima_on_its_two_sides_in_rev-vdW-DF2": {"outer": {"is": "with a further guest on another site", "depth_Å": -1.19, "eV_against_the_top_on_the_structures_mesh": -0.8}, "inner": {"is": "with a further guest on another site", "depth_Å": 0.79, "eV_against_the_top_on_the_structures_mesh": -0.19}}}, "from the shallow state to the deep state": {"route": "PET-MAD's route has 2 saddles, of which DFT tried the highest 2. DFT tried the tops of 3 routes.", "inward": {"barrier_eV": {"rev-vdW-DF2": 0.33, "RPBE": 0.31, "BEEF-vdW": 0.29, "r²SCAN+rVV10": 0.38, "range": "0.09 eV, 27% of their mean size"}, "rev-vdW-DF2_zero_point_change_to_the_top_eV": 0.06, "rev-vdW-DF2_prefactor_at_300_°C_per_s": "6.9e+12", "log10_rate_constant_per_s": {"rev-vdW-DF2": [8.7, 9.4, 9.9], "RPBE": [8.9, 9.6, 10.1], "BEEF-vdW": [9.1, 9.8, 10.2], "r²SCAN+rVV10": [8.2, 9.0, 9.6], "range": [0.9, 0.8, 0.6]}}, "outward": {"barrier_eV": {"rev-vdW-DF2": 0.3, "RPBE": 0.27, "BEEF-vdW": 0.26, "r²SCAN+rVV10": 0.34, "range": "0.08 eV, 27% of their mean size"}, "rev-vdW-DF2_zero_point_change_to_the_top_eV": 0.06, "rev-vdW-DF2_prefactor_at_300_°C_per_s": "6.8e+12", "log10_rate_constant_per_s": {"rev-vdW-DF2": [9.0, 9.7, 10.2], "RPBE": [9.3, 9.9, 10.4], "BEEF-vdW": [9.4, 10.0, 10.5], "r²SCAN+rVV10": [8.6, 9.4, 9.9], "range": [0.8, 0.6, 0.6]}}, "top_in_rev-vdW-DF2": {"depth_Å": 2.15, "height_over_the_clean_face's_outermost_atoms_Å": -2.15, "nearest_neighbours_Å": {"Cu": [1.6, 1.6, 1.6]}, "nearest_other_guest_Å": 3.45, "bader_charge_e": -0.23, "largest_move_of_a_film_atom_Å": 0.17, "strain_energy_of_the_film_without_its_guests_on_the_structures_mesh_eV": 0.38, "wavenumbers_cm-1": "1462 1512", "it_and_its_neighbours_Å": "H 0.00 0.00 -2.15; Cu 0.00 -1.59 -2.02; Cu -1.38 0.81 -2.02; Cu 1.38 0.81 -2.02; H 2.48 -2.93 1.06; H -2.49 -2.92 1.06; H 0.00 -1.45 1.02; H 0.00 1.40 1.00"}, "minima_on_its_two_sides_in_rev-vdW-DF2": {"outer": {"is": "shallow", "depth_Å": 1.56, "eV_against_the_top_on_the_structures_mesh": -0.23}, "inner": {"is": "deep", "depth_Å": 3.02, "eV_against_the_top_on_the_structures_mesh": -0.26}}}}, "run_times": ["rev-vdW-DF2 single points on a crystal at several volumes in VASP (1 atoms): 406 s on 16 vCPUs (AMD EPYC).", "RPBE single points on a crystal at several volumes in VASP (1 atoms): 24 s on 16 vCPUs (AMD EPYC).", "BEEF-vdW single points on a crystal at several volumes in VASP (1 atoms): 333 s on 16 vCPUs (AMD EPYC).", "r²SCAN+rVV10 single points on a crystal at several volumes in VASP (1 atoms): 81 s on 16 vCPUs (AMD EPYC).", "a search with the learned potential PET-MAD, 9 runs (54 to 59 atoms): 15 to 3,128 s each on 16 vCPUs (AMD EPYC, Intel Xeon).", "rev-vdW-DF2 relaxation of a slab in VASP, with the learned potential PET-MAD choosing the steps, 17 runs (54 to 59 atoms): 370 to 967 s each on 16 vCPUs (AMD EPYC, Intel Xeon).", "rev-vdW-DF2 single point on a slab in VASP, with Bader's charges by critic2, 12 runs (54 to 59 atoms): 702 to 1,495 s each on 16 vCPUs (AMD EPYC, Intel Xeon).", "RPBE, BEEF-vdW and r²SCAN+rVV10 single points on a slab in VASP, 6 runs (54 to 59 atoms): 3,093 to 8,666 s each on 16 vCPUs (AMD EPYC, Intel Xeon).", "rev-vdW-DF2 test for spin in VASP (54 atoms): 940 s on 16 vCPUs (AMD EPYC).", "rev-vdW-DF2 test for spin, force constants of a guest, and single point without it in VASP, 6 runs (59 atoms): 1,785 to 3,659 s each on 16 vCPUs (AMD EPYC, Intel Xeon).", "rev-vdW-DF2 search for a saddle in VASP, with the learned potential PET-MAD choosing the steps, 9 runs (59 atoms): 725 to 1,750 s each on 16 vCPUs (AMD EPYC).", "rev-vdW-DF2 relaxations from a saddle's two sides in VASP, with the learned potential PET-MAD choosing the steps, 2 runs (59 atoms): 1,663 to 2,875 s each on 16 vCPUs (Intel Xeon).", "rev-vdW-DF2 relaxation of a molecule, and its single points in four functionals, in VASP (2 atoms): 132 s on 16 vCPUs (AMD EPYC)."]}